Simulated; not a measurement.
{"formula": "V1.75Fe0.25O3", "space_group": "C2/c", "property": "random alloy", "of": {"alloy": "(V1-xFex)2O3", "x": 0.125}, "method": {"name": "r²SCAN+U (U = 1 eV on V and 2.5 eV on Fe) on a special quasirandom cell of 60 atoms, at 0 K and without the entropy of mixing; the gap is HSE06's without spin–orbit coupling, from that cell's highest filled level to its lowest empty one", "program": "The DFT code, and icet 4.0 for the arrangement", "known_error": "In our tests on 44 magnetic insulators of 3d metals, HSE06 missed the measured gap, mostly an edge of absorption, by 0.7 eV on average, and was usually too wide."}, "notes": ["The gap is that of one small arrangement, whose outermost levels may lie on a few atoms, so it can differ in a larger cell.", "r²SCAN+U can choose the wrong magnetic order for an end member, or give one to a crystal that really has none.", "The cell holds only 3 Fe atoms, so it is a rough stand-in for a random alloy.", "The distances are means over each shared site's 6 nearest atoms.", "The formation energy is relative to V's fitted energy, Fe's fitted energy and O₂'s fitted energy.", "Our list of phases has no other structure of this formula, so none was compared."], "structure": {"cell": {"a": 8.646, "b": 5.077, "c": 5.531, "beta": 123.23}, "sites": [[{"V": 0.875, "Fe": 0.125}, "8f", 0.0968, 0.2481, 0.051], ["O", "4e", 0, 0.0679, 0.25], ["O", "8f", 0.1529, 0.4003, 0.7571]], "relaxed_in": "r²SCAN+U", "starting_structure": "one between the relaxed V2O3 and Fe2O3, both begun in the structure of V2O3, which is a measured one from the Crystallography Open Database"}, "values": {"band_gap_eV": 1.97, "mixing_energy_meV_per_atom": 6.0, "interaction_parameter_eV_per_shared_site": 0.138, "formation_energy_eV_per_atom": -2.409, "net_spin_moment_μB_per_atom": null, "mean_sizes_of_spin_moments_in_atomic_spheres_μB": {"V": 1.45, "Fe": 3.87, "O": 0.05}, "density_g_per_cm3": 4.94, "volume_Å3_per_atom": 10.15, "volume_above_vegards_law_percent": 0.1, "mean_nearest_neighbour_distances_Å": {"V–O": 2.03, "Fe–O": 2.05}}, "ground_state": {"method": "r²SCAN+U", "program": "dft", "energy_above_hull_meV_per_atom": 15}, "notes_on_the_results": {"notes": ["Among measured and predicted phases the hull is of V3O5 (P-1), FeV2O4 (Fddd) and V2O3 (C2/c), and lies 9 meV per atom below the end members in this structure, from which the mixing energy is taken.", "The cell's spins were started in the antiferromagnetic order that was found for V2O3, with its ions' orbitals filled as in the end members. No other start was tried, so a lower state may exist, and a real alloy's spins may be disordered. The mixing energy is taken from each end member's own lowest state, which for Fe2O3 is antiferromagnetic.", "The cell's net moment of 0.05 μB per atom doesn't count as a value, since it depends on how this one arrangement shares the atoms between the two directions of spin.", "The structure is the supercell's average, in V2O3's symmetry, and the atoms lie up to 0.09 Å from its sites. A learned potential took the relaxation's first steps, and DFT finished it."]}, "run_times": {"this_property": ["r²SCAN+U single point, 29 runs: from 5 s (10 atoms, 320 k-points, light settings) to 29 s (20 atoms, 48 k-points, spin-polarised, light settings) on 4 vCPUs, summing to 8.1 min.", "r²SCAN+U single point, 41 runs (spin-polarised): from 6 s (20 atoms, 200 k-points, light settings) to 6.3 min (60 atoms, 75 k-points) on 16 vCPUs, summing to 15 min.", "r²SCAN+U search for the lowest filling of the orbitals, 4 runs (spin-polarised, light settings): from 11 s to 5.6 min (both of those: 20 atoms, 18 k-points) on 4 vCPUs, summing to 7.2 min.", "r²SCAN+U relaxation (10 atoms, 432 k-points, spin-polarised, 5 steps): 16 s on 4 vCPUs (Intel Xeon 6975P-C).", "r²SCAN+U relaxation, 11 runs (spin-polarised): from 11 s (20 atoms, 90 k-points, 2 steps) to 3.6 min (60 atoms, 36 k-points, 3 steps) on 16 vCPUs (AMD EPYC), summing to 7.4 min.", "r²SCAN+U single point with band energies, 10 runs (spin-polarised): from 7 s (20 atoms, 200 k-points, bands at 8 k-points) to 10 min (60 atoms, 75 k-points, bands at 157 k-points) on 16 vCPUs (AMD EPYC), summing to 20 min.", "The learned potential PET-OMat, first guess at the structure, which DFT may not use (20 atoms): 15 s on 4 vCPUs (AMD EPYC).", "The learned potential PET-OMat, relaxations of the shaken end members, with the choice of their supercell (60 atoms): 30 s on 4 vCPUs (Intel Xeon).", "icet and the learned potential PET-OMat, search for a special quasirandom structure, and its relaxation to start DFT from (60 atoms): 30 s on 4 vCPUs (Intel Xeon).", "r²SCAN+U relaxation, unconverged (60 atoms, 36 k-points, spin-polarised, 6 steps): 9.1 min on 16 vCPUs (AMD EPYC).", "HSE06 single point with band energies (60 atoms, 12 k-points, bands at 7 k-points, spin-polarised): 6.8 min on 32 vCPUs (AMD EPYC).", "Together these used 19 vCPU-hours.", "Its runs, timed or not, include those on its pure end members."]}}